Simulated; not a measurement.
{"formula": "Ti3Co2Ir", "space_group": "P4/mmm", "property": "Bader charges", "method": {"name": "r²SCAN, with Bader's analysis of the density", "program": "our DFT code", "known_error": "In our tests on over 100 crystals, our DFT code's and VASP's mean charges of an element differed by 0.01 e in the median, and by about 0.3 e at most, in perchlorates, where our DFT code's match a calculation with all the electrons."}, "notes": ["Sites are numbered by element in the order of the structure's list, and are given only where an element's atoms differ by 0.05 e or more.", "A Bader charge is not an oxidation state: in a salt it's usually smaller, and in an alloy it also counts how the atoms share the space.", "Our own script averages the atoms' charges, and gives any maximum of the density on a bond between two like atoms of a non-metal or metalloid to those atoms.", "Electrons between the atoms, as in an electride, count as an atom's unless the density has a maximum there.", "The values leave out spin–orbit coupling.", "The remaining notes are on the crystal's structure and ground state.", "r²SCAN puts the magnetic metals Cr, Fe and Co too low in energy beside many of their compounds, so one that has been made can seem unstable, most of all where that element is among its competing phases.", "r²SCAN can give a metal moments that are too large, or that the real one lacks, and can choose the wrong order."], "caution": "The crystal's structure or ground state is in some doubt; see the notes after the results.", "structure": {"cell": {"a": 3.017, "c": 9.143}, "sites": [["Ti", "1a", 0, 0, 0], ["Ti", "2g", 0, 0, 0.3223], ["Co", "2h", 0.5, 0.5, 0.165], ["Ir", "1d", 0.5, 0.5, 0.5]], "relaxed_in": "r²SCAN", "starting_structure": "a calculated one from the Alexandria database"}, "values": {"mean_charges_e": {"Ti": 1.39, "Co": -1.24, "Ir": -1.69}, "charges_of_unlike_sites_e": {"Ti1": 1.32, "Ti2": 1.43}, "mean_basin_volumes_Å3": {"Ti": 9.6, "Co": 16.6, "Ir": 21.3}}, "ground_state": {"method": "r²SCAN", "program": "our DFT code", "energy_above_hull_meV_per_atom": 24, "magnetic_order": "ferromagnetic", "kind_of_order_is_decided_in_this_method": false}, "notes_on_the_results": {"notes": ["The remaining notes are on the crystal's structure and ground state.", "The magnetic order is undecided, since the lowest states are too close to rank with confidence."]}, "run_times": {"this_property": ["Our DFT code, r²SCAN single point with Bader charges (6 atoms, 1,024 k-points, spin-polarised): 86 s on 4 vCPUs (Intel Xeon)."]}}